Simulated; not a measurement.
{"formula": "CuZn3O(PO4)2", "space_group": "C2/m", "property": "orbital make-up of the electronic states", "method": {"name": "r²SCAN, with Löwdin's projections of the states", "program": "our DFT code", "known_error": "In our tests on 61 crystals, our DFT code and VASP agreed within 0.05 eV on a centre and 1 point on a share nine times in ten, but another choice of orbitals often changes a share by 10 to 60% of itself, and typically moves a centre by 0.1 eV, or by 0.3 for an early metal's d and 0.7 for a metal's p."}, "notes": ["Our DFT code projects the states on free atoms' orbitals, made orthogonal by Löwdin's method, and our own script averages over energy, so counts and shares are approximate.", "A shell's centre is the mean energy of the middle 80% of its filled states, over all its element's atoms, and its marks are the means around their 10% and 90% points. Its count includes its share of the bonds, so a formally empty shell has one too.", "What a shell has below the lowest energy that is counted, as in the 2s bands of N, O and F, is left out, so its count can be short.", "In our tests against measurement (in arXiv:1505.05245 and arXiv:2007.11150), r²SCAN put the d states of Zn and Cd 1.6 to 3.2 eV too high.", "Energies are from the valence-band top, and states are counted down to −12 eV, or −17 for Zn 3d. A shell may have gaps between its marks, so its centre is a mean and needn't be a level. Weight in a distant band can pull a mark far out, and the centre too.", "The shares of the highest filled and the lowest empty state are means over any states that are degenerate with them. Those within 0.3 eV can differ, since a flatter band nearby can outweigh that state.", "The rest of the states lies in shells that aren't named, such as most elements' outer s, or in no orbital, as between the atoms. Most metals' empty p shells aren't projected on, so their neighbours' counts and shares take in part of that weight.", "The remaining notes are on the crystal's structure and ground state.", "r²SCAN can choose the wrong magnetic order, or give one to a crystal that really has none."], "caution": "The crystal's structure or ground state is in some doubt; see the notes after the results.", "values": {"filled_shells": {"Cu 3d": {"electrons_per_atom": 9.2, "centre_eV": -1.91, "lower_mark_eV": -4.4, "upper_mark_eV": -0.6}, "Zn 3d": {"electrons_per_atom": 9.9, "centre_eV": -4.67, "lower_mark_eV": -6.1, "upper_mark_eV": -2.6}, "P 3p": {"electrons_per_atom": 1.0, "centre_eV": -6.04, "lower_mark_eV": -7.4, "upper_mark_eV": -2.9}, "O 2p": {"electrons_per_atom": 5.2, "centre_eV": -3.71, "lower_mark_eV": -7.4, "upper_mark_eV": -1.0}}, "shares_within_0.3_eV_of_the_valence_band_top_percent": {"Cu 3d": 51, "O 2p": 41, "Zn 3d": 5, "the rest": 3}, "shares_within_0.3_eV_of_the_conduction_band_bottom_percent": {"Cu 3d": 68, "O 2p": 26, "P 3p": 1, "the rest": 5}, "shares_of_the_highest_filled_state_percent": {"O 2p": 58, "Cu 3d": 29, "Zn 3d": 11, "the rest": 2}, "shares_of_the_lowest_empty_state_percent": {"Cu 3d": 70, "O 2p": 24, "P 3p": 1, "the rest": 5}}, "structure": {"cell": {"a": 9.785, "b": 7.999, "c": 9.714, "beta": 119.28}, "sites": [["Cu", "4g", 0, 0.1893, 0], ["Zn", "4i", 0.1529, 0, 0.6111], ["Zn", "8j", 0.0115, 0.3044, 0.3317], ["P", "4i", 0.2415, 0, 0.3576], ["P", "4i", 0.2981, 0, 0.9989], ["O", "4h", 0, 0.179, 0.5], ["O", "4i", 0.1416, 0, 0.0055], ["O", "4i", 0.2666, 0, 0.8307], ["O", "4i", 0.3118, 0, 0.5431], ["O", "4i", 0.3821, 0, 0.3289], ["O", "8j", 0.1022, 0.3426, 0.9159], ["O", "8j", 0.1477, 0.1594, 0.2891]], "relaxed_in": "r²SCAN", "starting_structure": "a calculated one from the Materials Project"}, "ground_state": {"method": "r²SCAN", "program": "our DFT code", "energy_above_hull_meV_per_atom": 36, "magnetic_order": "antiferromagnetic"}, "notes_on_the_results": {"notes": ["The remaining notes are on the crystal's structure and ground state.", "Without a U, the gap in r²SCAN of a compound with moments on an open d shell can be several times too narrow."]}, "run_times": {"this_property": ["Our DFT code, r²SCAN single point with density of states (60 atoms, 36 k-points, 7×7×7 k-mesh for the density of states, spin-polarised): 6.0 min on 16 vCPUs (AMD EPYC)."]}}